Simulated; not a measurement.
{"formula": "CuSi2P3", "space_group": "Imm2", "property": "electric field gradients and quadrupole couplings", "method": {"name": "r²SCAN", "program": "dft", "known_error": "In our tests on 74 crystals, 83 quadrupole couplings of various elements lay typically 10% from the measured ones, and within 25% four times in five, though small ones can be far off."}, "notes": ["The gradients are for atoms at rest. Vzz is the tensor's principal value of largest size. A coupling is the size of eQVzz/h, for the isotope's tabulated quadrupole moment Q (Stone, IAEA, INDC(NDS)-0833, 2021). A site's number counts its element's sites in the structure's order."], "caution": "Some of these results are doubtful; see the notes after them.", "structure": {"cell": {"a": 3.682, "b": 11.032, "c": 5.273}, "sites": [["Cu", "2a", 0, 0, 0], ["Si", "4d", 0, 0.3367, 0.0096], ["P", "2b", 0, 0.5, 0.2522], ["P", "4d", 0, 0.1664, 0.2505]], "relaxed_in": "r²SCAN", "starting_structure": "a calculated one from the Alexandria database"}, "values": {"sites": {"Cu": {"Vzz_1e21_V_per_m2": 3.07, "asymmetry": 0.39, "Vzz_axis": "along b", "isotope": "63Cu", "quadrupole_coupling_size_MHz": 16.3, "highest_NQR_line_MHz": 8.35}, "Si": {"Vzz_1e21_V_per_m2": -2.04, "asymmetry": 0.03}, "P1": {"Vzz_1e21_V_per_m2": -7.91, "asymmetry": 0.67}, "P2": {"Vzz_1e21_V_per_m2": -6.13, "asymmetry": 0.1}}}, "ground_state": {"method": "r²SCAN", "program": "dft", "energy_above_hull_meV_per_atom": 5, "magnetic_order": "none"}, "notes_on_the_results": {"notes": ["By Löwdin's projections, Cu's d orbitals hold 9.73 electrons, and dxy + dx²−y² − (dxz + dyz)/2 − dz² is +0.02, with z along the axis of Vzz. These counts move charge from anions to cations, so they compare only between sites with like neighbours, and to about 0.03 electron. A positive imbalance makes Vzz more positive, but uneven p orbitals, which aren't counted, often outweigh it.", "At Si, P1 and P2, a coarser mesh of k-points may change the gradient by up to a quarter, or by 0.04 × 10²¹ V/m² where it is small.", "The remaining notes are on the crystal's structure and ground state.", "The crystal lies 5 meV per atom above another structure of this formula, one from Alexandria in space group Cc.", "The ground state's bands, in r²SCAN, touch or overlap only slightly, and that functional can close a real gap."]}, "run_times": {"this_property": ["r²SCAN single point with electric field gradients (6 atoms, 3,888 k-points): 15 s on 16 vCPUs (AMD EPYC).", "r²SCAN single point with electric field gradients (6 atoms, 1,728 k-points): 33 s on 4 vCPUs (AMD EPYC).", "r²SCAN single point (6 atoms, 960 k-points): 25 s on 4 vCPUs (AMD EPYC).", "Together these used 7.9 vCPU-minutes."]}}